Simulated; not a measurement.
{"formula": "Cu6TaVS8", "space_group": "P-4m2", "property": "large polarons", "method": {"name": "r²SCAN, by Fröhlich's model and Feynman's solution of it, from the band masses, the Born charges and the vibrations at Γ", "program": "dft", "known_error": "In our tests on six simple semiconductors and halides, the electrons' coupling lay within 20% of the value that follows from measurements in five (listed by Devreese, arXiv:cond-mat/0004497) and was half of it in CuCl (whose measured phonon we took from memory), and holes, edges of d or f bands and compounds of Pb, Bi or Po weren't tested."}, "notes": ["Spin–orbit coupling is left out. Where an edge is made of the levels of Ta, other than s levels, it can change that carrier's mass severalfold, and the other values change with the mass.", "Masses are in electron masses, at the polar phonons' energy from each band edge, and α is the Fröhlich coupling. The model leaves out short-range forces, which can trap a carrier whatever its α.", "The remaining notes are on the crystal's structure and ground state.", "r²SCAN puts Cu's and Ag's filled d levels too high, so such a compound's gap is typically 0.6 to 1.1 eV too narrow, and can close."], "caution": "Some of these results are doubtful; see the notes after them.", "structure": {"cell": {"a": 7.685, "c": 5.438}, "sites": [["Cu", "1a", 0, 0, 0], ["Cu", "1b", 0.5, 0.5, 0], ["Cu", "4i", 0.2461, 0.2461, 0.5], ["Ta", "1c", 0.5, 0.5, 0.5], ["V", "1d", 0, 0, 0.5], ["S", "4j", 0.2336, 0, 0.2647], ["S", "4k", 0.2546, 0.5, 0.2562]], "relaxed_in": "r²SCAN", "starting_structure": "a calculated one from the Materials Project"}, "values": {"electron_frohlich_coupling": 0.184, "electron_polaron_binding_meV": 8.2, "electron_polaron_mass_m_e": 1.8, "hole_frohlich_coupling": 0.135, "hole_polaron_binding_meV": 6.0, "hole_polaron_mass_m_e": 0.91, "mean_longitudinal_polar_phonon_meV": 44}, "ground_state": {"method": "r²SCAN", "program": "dft", "energy_above_hull_meV_per_atom": 0, "magnetic_order": "none"}, "notes_on_the_results": {"notes": ["ε∞ is 6.29 and ε₀ is 6.62, and 1/ε∞ − 1/ε₀, as a mean over directions, is 0.00782. The longitudinal polar modes that screen most lie between 26 and 57 meV.", "Electrons: the conductivity mass is 1.7, and α uses ⟨√m⟩² = 1.7. Summed over the polar modes, α is 0.18, and with a mean phonon of 44 meV the length √(ħ/2mω) is 7.1 Å. The polaron is bound by 8.2 meV, and its mass is 1.8. Another valley, 0.13 eV further from the gap, is left out.", "Holes: the conductivity mass is 0.89, and α uses ⟨√m⟩² = 0.92, over 3 bands. Summed over the polar modes, α is 0.13, and with a mean phonon of 44 meV the length √(ħ/2mω) is 9.7 Å. The polaron is bound by 6.0 meV, and its mass is 0.91. By direction and band, the masses run from about 0.58 to 3.2 or more, so one mass stands for them only roughly.", "With so narrow a calculated gap, ε∞ and a light band's mass can be far off, and the polarons' values with them."]}, "run_times": {"this_property": ["r²SCAN DFPT Γ-point phonons, permittivity and Born charges with their ground state (16 atoms, 72 k-points, further k-points of its own for the field's response): 2.2 min on 16 vCPUs (Intel Xeon).", "r²SCAN single point with band energies, 2 runs (16 atoms, 45 k-points, bands at 49 k-points): 11 to 13 s each on 16 vCPUs (Intel Xeon).", "r²SCAN single point with band energies, 4 runs (16 atoms, 45 k-points, bands at 3 k-points): 14 to 16 s each on 4 vCPUs (Intel Xeon), summing to 61 s.", "Together these used 45 vCPU-minutes."]}}